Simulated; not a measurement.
{"formula": "RbMnICl6", "space_group": "Cm", "property": "refractive index and optical absorption", "method": {"name": "r²SCAN+U+rVV10 by independent particles, moved to HSE06's gap, without excitons, local fields, phonons or spin–orbit coupling", "program": "dft", "known_error": "We have no test on magnets, and in our tests on 54 other crystals with direct gaps over 1.2 eV, it missed the refractive index measured below the gap by 3% on average."}, "notes": ["In a magnet one shift for all transitions is crude, and those within an ion's own shell, which colour many such crystals, are missing. If p, d or f levels of I form a band edge, spin–orbit coupling mixes them, which can brighten a weak or forbidden transition, though not one that parity forbids.", "Spin–orbit coupling, which is left out, narrows the band gap by an estimated 0.10 eV, and may move the onsets by as much.", "HSE06 can hold up moments and open a false gap in a compound that is really a metal, as many with one d electron or a mixed valence are.", "The onsets share the error of HSE06's gap. In our tests on 44 magnetic insulators of 3d metals, HSE06 missed the measured gap, mostly an edge of absorption, by 0.7 eV on average, and was usually too wide.", "Coordinates of k are in the reciprocal axes of the conventional cell.", "The remaining notes are on the crystal's structure and ground state.", "In our tests on five chlorides and bromides, the gap in r²SCAN with a U was up to 1.5 eV too narrow.", "With spin–orbit coupling a gap in r²SCAN+U+rVV10 is usually too narrow, so it needn't be nearer the real one than the gap without.", "r²SCAN+U+rVV10 can choose the wrong magnetic order, or give one to a crystal that really has none."], "caution": "The crystal's structure or ground state is in some doubt; see the notes after the results.", "structure": {"cell": {"a": 10.636, "b": 7.675, "c": 8.126, "beta": 127.4}, "sites": [["Rb", "2a", 0, 0, 0], ["Mn", "2a", 0.4912, 0, 0.5994], ["I", "2a", 0.4913, 0, 0.0981], ["Cl", "2a", 0.3275, 0, 0.7056], ["Cl", "2a", 0.655, 0, 0.4936], ["Cl", "4b", 0.1508, 0.2924, 0.8389], ["Cl", "4b", 0.3368, 0.2091, 0.3655]], "relaxed_in": "r²SCAN+U+rVV10 (U = 1.7 eV on Mn)", "starting_structure": "a calculated one from the Alexandria database"}, "values": {"refractive_index_at_long_wavelengths": 2.36, "electronic_permittivity": 5.55, "refractive_index_at_589_nm": 2.72, "refractive_index_at_589_nm_by_polarisation": {"at 13° from a": 2.79, "along b": 2.56, "at 25° from c": 2.87}, "birefringence_at_long_wavelengths": 0.575, "birefringence_at_589_nm": 0.306, "abbe_number": null, "onset_of_direct_absorption_at_1_per_μm_eV": 1.25, "onset_above_band_gap_eV": 0.0, "onset_of_direct_absorption_at_10_per_μm_eV": 1.37, "direct_absorption_at_589_nm_per_μm": 15, "efficiency_of_an_ideal_solar_cell_0.5_μm_thick_by_direct_absorption_percent": 32.8}, "ground_state": {"method": "r²SCAN+U+rVV10", "program": "dft", "energy_above_hull_meV_per_atom": 129, "magnetic_order": "ferromagnetic"}, "notes_on_the_results": {"notes": ["Every transition is moved up by 0.62 eV, which makes the least direct gap 1.25 eV, as in HSE06. That is also its band gap.", "The transition across r²SCAN+U+rVV10's least direct gap, at the zone-boundary point k = (1, 0, 0), is weak: its Kane energy 2|p|²/m is 0.69 eV, as a mean over polarisations. No transition at that point up to 3.0 eV higher has a mean Kane energy of 1 eV.", "The polarisations' onsets lie close together: their spread, from where one reaches 1 per μm to where all do, is 0.07 eV.", "Up to 8 eV, the mean ε₂, smoothed by 0.1 eV, has 6 peaks, of which the lowest in energy and the most prominent are 5.0 at 1.5 eV, 4.3 at 2.2 eV, 4.8 at 4.6 eV and 1.8 at 6.1 eV.", "Light of 589 nm lies above the direct gap, so the index there is the real part of a complex one, which we haven't tested and which can change fast with the wavelength. The mean index doesn't rise from 656 nm to 486, where it is 2.24 and 1.67, so it has no Abbe number.", "Sunlight (AM1.5G) offers 37.7 mA/cm² above the band gap of 1.25 eV, of which a film 500 nm thick on a mirror, with no reflection at its front, absorbs 37.4. With only the radiative loss of a perfect absorber with that gap, a film's efficiency would be 32.8%.", "The remaining notes are on the crystal's structure and ground state.", "The crystal's relaxation moved far from the starting structure.", "The crystal's relaxation began in space group P1 with 9 atoms in the primitive cell, and ended within 0.03 Å of the higher symmetry of space group Cm."]}, "run_times": {"this_property": ["HSE06 single point with band energies (9 atoms, 36 k-points, bands at 9 k-points, spin-polarised): 52 s on 16 vCPUs (Intel Xeon).", "r²SCAN+U+rVV10 single point with independent-particle optics (9 atoms, 240 k-points, 120-point k-mesh for the optics, 95 bands, k·p interpolation between the k-points, spin-polarised): 1.7 min on 16 vCPUs (Intel Xeon).", "r²SCAN+U+rVV10 single point with independent-particle optics (9 atoms, 240 k-points, 1 k-point for the optics, 20 empty bands, spin-polarised): 2.3 min on 16 vCPUs (Intel Xeon).", "Together these used 78 vCPU-minutes."]}}